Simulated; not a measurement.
{"formula": "Sc4RhAu2Zn", "space_group": "R-3m", "property": "electric field gradients and quadrupole couplings", "method": {"name": "r²SCAN", "program": "dft", "known_error": "These runs use's own PAW data, which differ from the ground state's."}, "notes": ["The gradients are for atoms at rest. Vzz is the tensor's principal value of largest size. A coupling is the size of eQVzz/h, for the isotope's tabulated quadrupole moment Q (Stone, IAEA, INDC(NDS)-0833, 2021). A site's number counts its element's sites in the structure's order.", "Spin–orbit coupling is left out, which can move the gradients at and beside Au. In our tests it moved some heavy elements' by next to nothing, and Bi's in Bi₂Se₃ by over half."], "caution": "Some of these results are doubtful; see the notes after them.", "values": {"sites": {"Sc1": {"Vzz_1e21_V_per_m2": -0.68, "asymmetry": 0.0, "isotope": "45Sc", "quadrupole_coupling_size_MHz": 3.63, "highest_NQR_line_MHz": 0.779}, "Sc2": {"Vzz_1e21_V_per_m2": 0.64, "asymmetry": 0.0, "isotope": "45Sc", "quadrupole_coupling_size_MHz": 3.4, "highest_NQR_line_MHz": 0.729}, "Rh": {"Vzz_1e21_V_per_m2": 1.5, "asymmetry": 0.0}, "Au": {"Vzz_1e21_V_per_m2": 2.6, "asymmetry": 0.0, "Vzz_axis": "along c (towards a neighbouring Sc)", "isotope": "197Au", "quadrupole_coupling_size_MHz": 34.5, "highest_NQR_line_MHz": 17.2}, "Zn": {"Vzz_1e21_V_per_m2": -1.51, "asymmetry": 0.0, "isotope": "67Zn", "quadrupole_coupling_size_MHz": 4.44, "highest_NQR_line_MHz": 1.33}}}, "structure": {"cell": {"a": 4.718, "c": 23.019}, "sites": [["Sc", "6c", 0, 0, 0.1203], ["Sc", "6c", 0, 0, 0.3712], ["Rh", "3a", 0, 0, 0], ["Au", "6c", 0, 0, 0.2442], ["Zn", "3b", 0, 0, 0.5]], "relaxed_in": "r²SCAN", "starting_structure": "a calculated one from the Alexandria database"}, "ground_state": {"method": "r²SCAN", "program": "dft", "energy_above_hull_meV_per_atom": 30, "magnetic_order": "none"}, "notes_on_the_results": {"notes": ["By Löwdin's projections in the DFT code, Au's d orbitals hold 9.58 electrons, and dxy + dx²−y² − (dxz + dyz)/2 − dz² is 0.00, with z along the axis of Vzz. These counts move charge from anions to cations, so they compare only between sites with like neighbours, and to about 0.03 electron. A positive imbalance makes Vzz more positive, but uneven p orbitals, which aren't counted, often outweigh it.", "The gradient at Au is less sure than the known error says. Those of linear gold(I) were 11 to 38% too small, and those of square-planar gold(III) up to 1.9 mm/s off, most of all where the measured one is near zero.", "At Sc1, Sc2, Rh and Zn, a coarser mesh of k-points may change the gradient by up to a quarter, or by 0.04 × 10²¹ V/m² where it is small."]}, "run_times": {"this_property": ["r²SCAN single point with electric field gradients (8 atoms, 2,916 k-points): 51 s on 4 vCPUs (Intel Xeon).", "r²SCAN single point with electric field gradients on a coarser k-mesh as a check (8 atoms, 1,372 k-points): 53 s on 4 vCPUs (Intel Xeon).", "r²SCAN single point (8 atoms, 784 k-points): 30 s on 4 vCPUs (AMD EPYC).", "Together these used 8.9 vCPU-minutes."]}}